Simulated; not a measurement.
{"formula": "Ba2Pt4AuIn3", "space_group": "P-4m2", "property": "relaxed structure and formation energy", "method": {"name": "r²SCAN", "program": "our DFT code", "known_error": "On alloys and other crystals with few anions or none in our tests, it missed measured formation enthalpies by 0.05 eV per atom and volumes by 1.5% on average. Its competing phases and elements may have used any of our builds. Put on one zero, their energies agreed within 0.13 meV per atom in nine of ten, but about one magnetic run in fifty ended in another state."}, "notes": ["A learned potential took the relaxation's first steps, and DFT finished it. No distortion of lower symmetry was looked for, except any that an order of spins or orbitals brings, so the crystal may be unstable against one.", "The values with spin–orbit coupling rest on a further run, with no atom moved. All the others leave it out. In our tests on six compounds, our DFT code and VASP differed by 0.01 eV per atom on average in the coupling's effect on the formation energy.", "The hull is built from a list of measured and predicted phases of these elements, in the same method. Most of those were relaxed by a learned potential and then loosely by DFT, which in a few left the potential's cell as it was.", "In our tests the cohesive energies of 22 transition metals missed by 0.4 eV per atom on average, and a compound carries its elements' errors in proportion.", "The states at the Fermi level are averaged over about 0.1 eV.", "A label such as Pt1 counts that element's sites, in the structure's order.", "The formation energy is relative to bcc Ba, fcc Pt, fcc Au and tetragonal In.", "Our list of phases has no other structure of this formula, so none was compared."], "values": {"formation_energy_eV_per_atom": -0.714, "energy_above_hull_meV_per_atom": 61, "cohesive_energy_eV_per_atom": 4.46, "band_gap_eV": 0.0, "states_at_fermi_level_per_eV_per_atom": 0.45, "unenhanced_sommerfeld_coefficient_mJ_per_K2_per_mol_of_atoms": 1.07, "density_g_per_cm3": 11.01, "volume_Å3_per_atom": 24.08, "magnetic_order": "none", "formation_energy_with_spin_orbit_eV_per_atom": -0.677, "band_gap_with_spin_orbit_eV": 0.0, "states_at_fermi_level_with_spin_orbit_per_eV_per_atom": 0.47, "dimensions_of_bonding": 3, "is_polar": false, "nearest_neighbours_Å": {"Pt–In": 2.66, "Pt–Au": 2.77, "Ba–Pt": 3.57}, "neighbours": {"Ba": "8 Pt (4 at 3.57 and 4 at 3.58 Å), 2 Au at 3.59 Å and 6 In (2 at 3.59 and 4 at 3.62 Å)", "Pt1 and Pt2": "4 In at 2.69 Å, 4 Pt at 3.35 Å and 4 Ba at 3.57 Å", "Pt3": "3 In (1 at 2.66 and 2 at 2.77 Å), 2 Au at 2.77 Å and 4 Ba at 3.58 Å", "Au": "4 Pt at 2.77 Å, 4 In at 3.35 Å and 4 Ba at 3.59 Å [distorted cuboctahedron]", "In1": "4 Pt at 2.77 Å, 4 Au at 3.35 Å and 4 Ba at 3.59 Å [distorted cuboctahedron]", "In2": "5 Pt (1 at 2.66 and 4 at 2.69 Å) and 4 Ba at 3.62 Å"}, "lowest_mixture_of_other_formulas": [{"formula": "Ba4Pt9In13", "space_group": "P-6m2", "share_of_atoms": 0.433, "formation_energy_eV_per_atom": -0.765, "structure_is_by_analogy": true}, {"formula": "BaPt2", "space_group": "Fd-3m", "share_of_atoms": 0.25, "formation_energy_eV_per_atom": -0.863, "structure_is_from": "the Materials Project"}, {"formula": "PtIn", "space_group": "P6_3/mmc", "share_of_atoms": 0.167, "formation_energy_eV_per_atom": -0.626, "structure_is_from": "OQMD"}, {"formula": "BaAu2", "space_group": "P6/mmm", "share_of_atoms": 0.15, "formation_energy_eV_per_atom": -0.816, "structure_is_from": "the Materials Project"}], "energy_above_that_mixture_meV_per_atom": 61}, "structure": {"cell": {"a": 4.731, "c": 10.758}, "sites": [["Ba", "2g", 0, 0.5, 0.249], ["Pt", "1a", 0, 0, 0], ["Pt", "1b", 0.5, 0.5, 0], ["Pt", "2g", 0, 0.5, 0.6336], ["Au", "1c", 0.5, 0.5, 0.5], ["In", "1d", 0, 0, 0.5], ["In", "2g", 0, 0.5, 0.8807]], "relaxed_in": "r²SCAN", "before_relaxation": {"source": "a calculated one from the Alexandria database", "space_group": "P-4m2", "cell": {"a": 4.801, "c": 10.74}, "sites": [["Ba", "2g", 0, 0.5, 0.2487], ["Pt", "1a", 0, 0, 0], ["Pt", "1b", 0.5, 0.5, 0], ["Pt", "2g", 0, 0.5, 0.6324], ["Au", "1c", 0.5, 0.5, 0.5], ["In", "1d", 0, 0, 0.5], ["In", "2g", 0, 0.5, 0.8813]]}}, "notes_on_the_results": {"notes": ["No lower state came from starting with parallel or opposed spins."]}, "run_times": {"relaxation_and_ground_state": ["The learned potential PET-MAD, first guess at the structure, which DFT may not use (10 atoms): 15 s on 4 vCPUs (AMD EPYC).", "Our DFT code, r²SCAN single point, 11 runs: from 15 s (10 atoms, 128 k-points, light settings) to 57 s (20 atoms, 64 k-points, spin-polarised, light settings) on 4 vCPUs (AMD EPYC), summing to 5.2 min.", "Our DFT code, r²SCAN single point (20 atoms, 64 k-points, spin-polarised, light settings): 31 s on 16 vCPUs (AMD EPYC).", "Our DFT code, r²SCAN relaxation (10 atoms, 192 k-points, 5 steps): 13 s on 16 vCPUs (AMD EPYC).", "Our DFT code, r²SCAN single point with band energies (10 atoms, 196 k-points, bands at 111 k-points): 16 s on 16 vCPUs (AMD EPYC).", "Our DFT code, r²SCAN single point with density of states (10 atoms, 72 k-points, 576-point k-mesh for the density of states): 37 s on 4 vCPUs (AMD EPYC).", "Our DFT code, r²SCAN+SOC single point with density of states (10 atoms, 72 k-points, 576-point k-mesh for the density of states): 38 s on 16 vCPUs (AMD EPYC).", "Together these used 51 vCPU-minutes."]}}